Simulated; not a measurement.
{"material": "amorphous La₀.₇Sr₀.₃O₁.₃₅ on 4H-SiC", "family": "amorphous insulators on GaN and silicon carbide", "design": {"channel": "4H-SiC", "host": "La", "guest": "Sr", "share": 0.3, "nitrogen": 0}, "what": "one periodic stack of amorphous La₀.₇Sr₀.₃O₁.₃₅ and 4H-SiC(0001), with two interfaces", "formula": "La26Sr11C120H24O62Si120", "method": "Quenched from the melt with the learned potential PET-MAD, and partly relaxed in r²SCAN with the channel's inner planes held. The barriers use this stack's line-up, HSE06 edges for the channel, and dielectric-dependent PBE0 edges for the vibrating glass. The channel is two mirrored halves, whose backs are capped with hydrogen and face each other across a gap.", "check_against_measurements": {"summary": "Barriers for holes were compared with 18 photoemission values from three groups, mostly of simple oxides on GaN. A change of insulator within one group's values was 0.63 eV off, against 1.03 eV for predicting no change, but among the metal oxides alone it was hardly better than predicting no change. Barriers for electrons failed the same check (1.6 eV off, no better than no change), and oxynitrides, the interface's own dipole and the other properties are unchecked.", "properties": {"barrier for holes": {"bar": "missed, with an error in a change of 0.63 eV, where 0.5 was allowed and predicting no change gives 1.03", "least_change_taken_as_resolved": "0.65 eV"}}, "failed": {"barrier for electrons": "an error in a change of 1.63 eV, against a bar of 0.50 and 1.60 for predicting no change"}}, "known_limit": "Against 12 measured cases on GaN and SiC, ten of this method's conduction edges were within about 0.8 eV, as often high as low. MgO's was about 3 eV too low, and that of an oxide of Al and Ti 1.5 eV too high. So a change in the barrier for electrons between insulators was no better than predicting none.", "caveats": ["By our own rule, a cell is partly crystallised if its cations' strongest Bragg peak is over half a perfect crystal's. Glassy ones have 0.15 to 0.4 of it, and some lie between.", "The hybrid's gaps of these glasses can miss those of real films by about 2 eV either way. Silica's is 9.9 eV against a measured 8.9 (Afanas'ev and Stesmans, 2000), and MgO's barriers on GaN are 2.3 eV for holes and 0.1 for electrons, against a measured 1.2 and 2.8 (Supardan and colleagues, 2019)."], "quench_ps": 13.8, "partly_crystallised": false, "strongest_bragg_peak_of_the_cations": 0.284, "barriers_ev": {"electrons": -0.154, "holes": 1.778}, "r2scan_gap_at_one_k_point_ev": 1.338, "largest_force_left_ev_angstrom": 0.117, "structure_from_learned_potential": {"lattice_angstrom": [[9.228, 5.328, 0.0], [-9.228, 5.328, 0.0], [0.0, 0.0, 48.292]], "sites_fractional": [["Si", 0.0016, 0.5023, 0.5667], ["Si", 0.17, 0.8356, 0.5693], ["Si", 0.0002, 0.0061, 0.5694], ["Si", 0.1653, 0.3359, 0.5692], ["Si", 0.3342, 0.6678, 0.5689], ["Si", 0.3357, 0.1648, 0.5678], ["Si", 0.4996, 0.5033, 0.5703], ["Si", 0.6688, 0.8392, 0.5701], ["Si", 0.5023, 0.0004, 0.5671], ["Si", 0.6651, 0.3337, 0.558], ["Si", 0.8319, 0.6711, 0.5686], ["Si", 0.8342, 0.1756, 0.5678], ["C", 0.1683, 0.6694, 0.555], ["C", 0.3346, 0.9998, 0.5544], ["C", 0.1689, 0.1694, 0.5557], ["C", 0.3339, 0.5008, 0.5557], ["C", 0.5013, 0.8333, 0.5551], ["C", 0.4985, 0.3369, 0.5547], ["C", 0.6652, 0.6695, 0.556], ["C", 0.8336, 0.0053, 0.5557], ["C", 0.6663, 0.1673, 0.5529], ["C", 0.8332, 0.5033, 0.5543], ["C", 0.0012, 0.8367, 0.5561], ["C", 0.0017, 0.3365, 0.5541], ["Si", 0.1677, 0.6675, 0.5157], ["Si", 0.3326, 0.999, 0.5155], ["Si", 0.1664, 0.1667, 0.5161], ["Si", 0.3335, 0.5004, 0.5162], ["Si", 0.5, 0.8326, 0.5159], ["Si", 0.4986, 0.3342, 0.5147], ["Si", 0.6659, 0.6677, 0.5163], ["Si", 0.8334, 0.0006, 0.5161], ["Si", 0.6666, 0.1657, 0.514], ["Si", 0.8342, 0.5016, 0.5145], ["Si", 0.0003, 0.8345, 0.5163], ["Si", 0.0011, 0.3337, 0.5154], ["C", 0.1667, 0.5, 0.5024], ["C", 0.3333, 0.8333, 0.5024], ["C", 0.1667, 1.0, 0.5024], ["C", 0.3333, 0.3333, 0.5024], ["C", 0.5, 0.6667, 0.5024], ["C", 0.5, 0.1667, 0.5024], ["C", 0.6667, 0.5, 0.5024], ["C", 0.8333, 0.8333, 0.5024], ["C", 0.6667, 1.0, 0.5024], ["C", 0.8333, 0.3333, 0.5024], ["C", 0.0, 0.6667, 0.5024], ["C", 0.0, 0.1667, 0.5024], ["Si", 0.1667, 0.5, 0.4632], ["Si", 0.3333, 0.8333, 0.4632], ["Si", 0.1667, 1.0, 0.4632], ["Si", 0.3333, 0.3333, 0.4632], ["Si", 0.5, 0.6667, 0.4632], ["Si", 0.5, 0.1667, 0.4632], ["Si", 0.6667, 0.5, 0.4632], ["Si", 0.8333, 0.8333, 0.4632], ["Si", 0.6667, 1.0, 0.4632], ["Si", 0.8333, 0.3333, 0.4632], ["Si", 0.0, 0.6667, 0.4632], ["Si", 0.0, 0.1667, 0.4632], ["C", 0.1667, 0.6667, 0.4501], ["C", 0.3333, 0.0, 0.4501], ["C", 0.1667, 0.1667, 0.4501], ["C", 0.3333, 0.5, 0.4501], ["C", 0.5, 0.8333, 0.4501], ["C", 0.5, 0.3333, 0.4501], ["C", 0.6667, 0.6667, 0.4501], ["C", 0.8333, 0.0, 0.4501], ["C", 0.6667, 0.1667, 0.4501], ["C", 0.8333, 0.5, 0.4501], ["C", 0.0, 0.8333, 0.4501], ["C", 0.0, 0.3333, 0.4501], ["Si", 0.1667, 0.6667, 0.411], ["Si", 0.3333, 0.0, 0.411], ["Si", 0.1667, 0.1667, 0.411], ["Si", 0.3333, 0.5, 0.411], ["Si", 0.5, 0.8333, 0.411], ["Si", 0.5, 0.3333, 0.411], ["Si", 0.6667, 0.6667, 0.411], ["Si", 0.8333, 0.0, 0.411], ["Si", 0.6667, 0.1667, 0.411], ["Si", 0.8333, 0.5, 0.411], ["Si", 0.0, 0.8333, 0.411], ["Si", 0.0, 0.3333, 0.411], ["C", 1.0, 0.5, 0.3981], ["C", 0.1667, 0.8333, 0.3981], ["C", 0.0, 0.0, 0.3981], ["C", 0.1667, 0.3333, 0.3981], ["C", 0.3333, 0.6667, 0.3981], ["C", 0.3333, 0.1667, 0.3981], ["C", 0.5, 0.5, 0.3981], ["C", 0.6667, 0.8333, 0.3981], ["C", 0.5, 1.0, 0.3981], ["C", 0.6667, 0.3333, 0.3981], ["C", 0.8333, 0.6667, 0.3981], ["C", 0.8333, 0.1667, 0.3981], ["Si", 1.0, 0.5, 0.3589], ["Si", 0.1667, 0.8333, 0.3589], ["Si", 0.0, 0.0, 0.3589], ["Si", 0.1667, 0.3333, 0.3589], ["Si", 0.3333, 0.6667, 0.3589], ["Si", 0.3333, 0.1667, 0.3589], ["Si", 0.5, 0.5, 0.3589], ["Si", 0.6667, 0.8333, 0.3589], ["Si", 0.5, 1.0, 0.3589], ["Si", 0.6667, 0.3333, 0.3589], ["Si", 0.8333, 0.6667, 0.3589], ["Si", 0.8333, 0.1667, 0.3589], ["C", 0.1667, 0.6667, 0.3459], ["C", 0.3333, 0.0, 0.3459], ["C", 0.1667, 0.1667, 0.3459], ["C", 0.3333, 0.5, 0.3459], ["C", 0.5, 0.8333, 0.3459], ["C", 0.5, 0.3333, 0.3459], ["C", 0.6667, 0.6667, 0.3459], ["C", 0.8333, 0.0, 0.3459], ["C", 0.6667, 0.1667, 0.3459], ["C", 0.8333, 0.5, 0.3459], ["C", 0.0, 0.8333, 0.3459], ["C", 0.0, 0.3333, 0.3459], ["H", 0.1667, 0.6667, 0.3237], ["H", 0.3333, 0.0, 0.3237], ["H", 0.1667, 0.1667, 0.3237], ["H", 0.3333, 0.5, 0.3237], ["H", 0.5, 0.8333, 0.3237], ["H", 0.5, 0.3333, 0.3237], ["H", 0.6667, 0.6667, 0.3237], ["H", 0.8333, 0.0, 0.3237], ["H", 0.6667, 0.1667, 0.3237], ["H", 0.8333, 0.5, 0.3237], ["H", 0.0, 0.8333, 0.3237], ["H", 0.0, 0.3333, 0.3237], ["Si", 0.9971, 0.4976, 0.9977], ["Si", 0.1661, 0.8348, 0.9973], ["Si", 0.9992, 0.0015, 0.9999], ["Si", 0.164, 0.3318, 0.0008], ["Si", 0.3358, 0.6673, 0.9992], ["Si", 0.3308, 0.1723, 0.0001], ["Si", 0.5024, 0.5011, 0.0072], ["Si", 0.6659, 0.8319, 0.9992], ["Si", 0.4982, 0.0001, 0.9991], ["Si", 0.6616, 0.3295, 0.0005], ["Si", 0.8307, 0.6622, 0.9985], ["Si", 0.8296, 0.1629, 0.9974], ["C", 0.1662, 0.6665, 0.0112], ["C", 0.3313, 0.0021, 0.0118], ["C", 0.1646, 0.1668, 0.0139], ["C", 0.3323, 0.5003, 0.0139], ["C", 0.4997, 0.8335, 0.0126], ["C", 0.4986, 0.3317, 0.015], ["C", 0.6703, 0.6693, 0.0138], ["C", 0.8312, 0.999, 0.0126], ["C", 0.6654, 0.1648, 0.0126], ["C", 0.8314, 0.4976, 0.0124], ["C", 0.9983, 0.8313, 0.0117], ["C", 0.9962, 0.3316, 0.012], ["Si", 0.1664, 0.6669, 0.0511], ["Si", 0.3325, 1.0, 0.0514], ["Si", 0.166, 0.1662, 0.0524], ["Si", 0.3329, 0.5003, 0.0529], ["Si", 0.5, 0.8338, 0.0517], ["Si", 0.4997, 0.3325, 0.0534], ["Si", 0.6681, 0.6678, 0.0528], ["Si", 0.8328, 0.0003, 0.0516], ["Si", 0.6669, 0.1661, 0.0517], ["Si", 0.8337, 0.4998, 0.0516], ["Si", 0.9999, 0.8327, 0.0513], ["Si", 0.9985, 0.3327, 0.0514], ["C", 0.1667, 0.5, 0.0651], ["C", 0.3333, 0.8333, 0.0651], ["C", 0.1667, 1.0, 0.0651], ["C", 0.3333, 0.3333, 0.0651], ["C", 0.5, 0.6667, 0.0651], ["C", 0.5, 0.1667, 0.0651], ["C", 0.6667, 0.5, 0.0651], ["C", 0.8333, 0.8333, 0.0651], ["C", 0.6667, 1.0, 0.0651], ["C", 0.8333, 0.3333, 0.0651], ["C", 0.0, 0.6667, 0.0651], ["C", 0.0, 0.1667, 0.0651], ["Si", 0.1667, 0.5, 0.1043], ["Si", 0.3333, 0.8333, 0.1043], ["Si", 0.1667, 1.0, 0.1043], ["Si", 0.3333, 0.3333, 0.1043], ["Si", 0.5, 0.6667, 0.1043], ["Si", 0.5, 0.1667, 0.1043], ["Si", 0.6667, 0.5, 0.1043], ["Si", 0.8333, 0.8333, 0.1043], ["Si", 0.6667, 1.0, 0.1043], ["Si", 0.8333, 0.3333, 0.1043], ["Si", 0.0, 0.6667, 0.1043], ["Si", 0.0, 0.1667, 0.1043], ["C", 0.1667, 0.6667, 0.1173], ["C", 0.3333, 0.0, 0.1173], ["C", 0.1667, 0.1667, 0.1173], ["C", 0.3333, 0.5, 0.1173], ["C", 0.5, 0.8333, 0.1173], ["C", 0.5, 0.3333, 0.1173], ["C", 0.6667, 0.6667, 0.1173], ["C", 0.8333, 0.0, 0.1173], ["C", 0.6667, 0.1667, 0.1173], ["C", 0.8333, 0.5, 0.1173], ["C", 0.0, 0.8333, 0.1173], ["C", 0.0, 0.3333, 0.1173], ["Si", 0.1667, 0.6667, 0.1564], ["Si", 0.3333, 0.0, 0.1564], ["Si", 0.1667, 0.1667, 0.1564], ["Si", 0.3333, 0.5, 0.1564], ["Si", 0.5, 0.8333, 0.1564], ["Si", 0.5, 0.3333, 0.1564], ["Si", 0.6667, 0.6667, 0.1564], ["Si", 0.8333, 0.0, 0.1564], ["Si", 0.6667, 0.1667, 0.1564], ["Si", 0.8333, 0.5, 0.1564], ["Si", 0.0, 0.8333, 0.1564], ["Si", 0.0, 0.3333, 0.1564], ["C", 1.0, 0.5, 0.1693], ["C", 0.1667, 0.8333, 0.1693], ["C", 0.0, 0.0, 0.1693], ["C", 0.1667, 0.3333, 0.1693], ["C", 0.3333, 0.6667, 0.1693], ["C", 0.3333, 0.1667, 0.1693], ["C", 0.5, 0.5, 0.1693], ["C", 0.6667, 0.8333, 0.1693], ["C", 0.5, 1.0, 0.1693], ["C", 0.6667, 0.3333, 0.1693], ["C", 0.8333, 0.6667, 0.1693], ["C", 0.8333, 0.1667, 0.1693], ["Si", 1.0, 0.5, 0.2085], ["Si", 0.1667, 0.8333, 0.2085], ["Si", 0.0, 0.0, 0.2085], ["Si", 0.1667, 0.3333, 0.2085], ["Si", 0.3333, 0.6667, 0.2085], ["Si", 0.3333, 0.1667, 0.2085], ["Si", 0.5, 0.5, 0.2085], ["Si", 0.6667, 0.8333, 0.2085], ["Si", 0.5, 1.0, 0.2085], ["Si", 0.6667, 0.3333, 0.2085], ["Si", 0.8333, 0.6667, 0.2085], ["Si", 0.8333, 0.1667, 0.2085], ["C", 0.1667, 0.6667, 0.2216], ["C", 0.3333, 0.0, 0.2216], ["C", 0.1667, 0.1667, 0.2216], ["C", 0.3333, 0.5, 0.2216], ["C", 0.5, 0.8333, 0.2216], ["C", 0.5, 0.3333, 0.2216], ["C", 0.6667, 0.6667, 0.2216], ["C", 0.8333, 0.0, 0.2216], ["C", 0.6667, 0.1667, 0.2216], ["C", 0.8333, 0.5, 0.2216], ["C", 0.0, 0.8333, 0.2216], ["C", 0.0, 0.3333, 0.2216], ["H", 0.1667, 0.6667, 0.2438], ["H", 0.3333, 0.0, 0.2438], ["H", 0.1667, 0.1667, 0.2438], ["H", 0.3333, 0.5, 0.2438], ["H", 0.5, 0.8333, 0.2438], ["H", 0.5, 0.3333, 0.2438], ["H", 0.6667, 0.6667, 0.2438], ["H", 0.8333, 0.0, 0.2438], ["H", 0.6667, 0.1667, 0.2438], ["H", 0.8333, 0.5, 0.2438], ["H", 0.0, 0.8333, 0.2438], ["H", 0.0, 0.3333, 0.2438], ["O", 0.9832, 0.798, 0.7224], ["La", 0.8432, 0.0772, 0.6367], ["O", 0.4116, 0.8244, 0.8049], ["O", 0.3751, 0.8821, 0.9081], ["O", 0.8938, 0.3749, 0.8461], ["O", 0.5283, 0.7338, 0.8816], ["O", 0.2607, 0.6144, 0.7234], ["La", 0.1903, 0.6619, 0.9316], ["O", 0.6362, 0.3221, 0.9675], ["Sr", 0.1544, 0.0322, 0.6996], ["O", 0.6505, 0.0109, 0.6733], ["O", 0.8244, 0.1976, 0.6006], ["O", 0.6311, 0.7817, 0.7512], ["O", 0.8227, 0.1515, 0.9637], ["La", 0.0105, 0.244, 0.8311], ["La", 0.2962, 0.2882, 0.6334], ["O", 0.4433, 0.0591, 0.7096], ["La", 0.7811, 0.445, 0.9327], ["O", 0.5635, 0.7132, 0.6881], ["O", 0.1584, 0.3378, 0.6031], ["La", 0.0765, 0.3763, 0.7009], ["O", 0.1592, 0.8576, 0.8341], ["O", 0.8165, 0.65, 0.9648], ["La", 0.6598, 0.9317, 0.7879], ["Sr", 0.146, 0.2362, 0.7635], ["O", 0.1812, 0.8418, 0.6033], ["La", 0.4083, 0.4626, 0.948], ["Sr", 0.0282, 0.1953, 0.9324], ["O", 0.9174, 0.4652, 0.721], ["O", 0.8374, 0.9534, 0.9089], ["O", 0.9859, 0.0155, 0.8453], ["La", 0.6721, 0.2223, 0.8641], ["O", 0.1787, 0.3422, 0.9677], ["O", 0.9322, 0.6377, 0.7888], ["Sr", 0.9867, 0.8964, 0.8011], ["O", 0.0909, 0.4368, 0.7947], ["O", 0.2228, 0.0572, 0.7749], ["La", 0.2055, 0.0676, 0.8634], ["O", 0.243, 0.282, 0.7167], ["O", 0.989, 0.5029, 0.5999], ["O", 0.921, 0.2984, 0.6631], ["O", 0.99, 0.4965, 0.9638], ["O", 0.3336, 0.6632, 0.6028], ["La", 0.1343, 0.5539, 0.6363], ["O", 0.6733, 0.8449, 0.6043], ["O", 0.4158, 0.4383, 0.7693], ["O", 0.9129, 0.1062, 0.7917], ["O", 0.5072, 0.4048, 0.9117], ["Sr", 0.4545, 0.2268, 0.7455], ["Sr", 0.3527, 0.5705, 0.8021], ["La", 0.8322, 0.6074, 0.6978], ["La", 0.7573, 0.8599, 0.8627], ["O", 0.0064, 0.0126, 0.9666], ["O", 0.1801, 0.0564, 0.9103], ["La", 0.3769, 0.0208, 0.8029], ["Sr", 0.6854, 0.6012, 0.7739], ["Sr", 0.7563, 0.4246, 0.6216], ["La", 0.999, 0.8385, 0.6332], ["O", 0.6741, 0.0159, 0.85], ["La", 0.5056, 0.6885, 0.6375], ["Sr", 0.0889, 0.677, 0.7483], ["Sr", 0.8551, 0.3035, 0.7648], ["O", 0.8268, 0.6618, 0.6021], ["O", 0.6275, 0.4634, 0.7253], ["O", 0.2376, 0.4601, 0.9146], ["O", 0.6607, 0.817, 0.9658], ["O", 0.4358, 0.0971, 0.8499], ["O", 0.2859, 0.4732, 0.6589], ["La", 0.4245, 0.8331, 0.6991], ["O", 0.5982, 0.1453, 0.7785], ["O", 0.1674, 0.8382, 0.9632], ["O", 0.9173, 0.9402, 0.6683], ["O", 0.4961, 0.9989, 0.9654], ["O", 0.5236, 0.0119, 0.5999], ["O", 0.3324, 0.7775, 0.6567], ["La", 0.3704, 0.484, 0.8771], ["O", 0.7042, 0.7676, 0.8134], ["O", 0.3406, 0.2053, 0.967], ["O", 0.2555, 0.5967, 0.8494], ["La", 0.443, 0.5292, 0.7216], ["O", 0.4952, 0.4939, 0.6046], ["Sr", 0.7843, 0.9273, 0.7096], ["La", 0.0484, 0.5983, 0.826], ["La", 0.3995, 0.0149, 0.6356], ["O", 0.9771, 0.647, 0.9123], ["O", 0.2191, 0.0532, 0.6532], ["La", 0.6375, 0.9538, 0.9323], ["O", 0.3454, 0.6558, 0.9656], ["O", 0.9965, 0.0147, 0.6034], ["O", 0.6611, 0.1983, 0.9106], ["O", 0.577, 0.266, 0.6546], ["O", 0.9368, 0.6065, 0.6561], ["O", 0.9207, 0.1863, 0.7288], ["La", 0.9715, 0.8485, 0.9328], ["La", 0.4072, 0.1048, 0.9319], ["O", 0.3586, 0.17, 0.601], ["La", 0.6853, 0.2255, 0.689], ["La", 0.402, 0.8387, 0.8611], ["O", 0.244, 0.2965, 0.8455]]}, "structure_after_r2scan": {"lattice_angstrom": [[9.228, 5.328, 0.0], [-9.228, 5.328, 0.0], [0.0, 0.0, 48.292]], "sites_fractional": [["Si", 0.003, 0.5014, 0.5662], ["Si", 0.1713, 0.8333, 0.5691], ["Si", 0.0023, 0.0047, 0.5696], ["Si", 0.1649, 0.336, 0.5682], ["Si", 0.3347, 0.6656, 0.5686], ["Si", 0.3388, 0.1631, 0.5678], ["Si", 0.4976, 0.499, 0.5695], ["Si", 0.6676, 0.8348, 0.5698], ["Si", 0.503, 0.999, 0.5671], ["Si", 0.6656, 0.3322, 0.5575], ["Si", 0.829, 0.665, 0.5689], ["Si", 0.8356, 0.1751, 0.5677], ["C", 0.1695, 0.6682, 0.5546], ["C", 0.3354, 0.9982, 0.5543], ["C", 0.1706, 0.1685, 0.5559], ["C", 0.3338, 0.4994, 0.5549], ["C", 0.5017, 0.8321, 0.555], ["C", 0.4994, 0.3346, 0.5542], ["C", 0.6647, 0.6664, 0.5557], ["C", 0.8343, 0.0034, 0.5561], ["C", 0.667, 0.1663, 0.5529], ["C", 0.8335, 0.5011, 0.5539], ["C", 0.0003, 0.8337, 0.5566], ["C", 0.0012, 0.3351, 0.5535], ["Si", 0.1681, 0.6672, 0.5157], ["Si", 0.3327, 0.9986, 0.5156], ["Si", 0.1669, 0.1664, 0.5163], ["Si", 0.3336, 0.5004, 0.516], ["Si", 0.4998, 0.8322, 0.516], ["Si", 0.4987, 0.3338, 0.5145], ["Si", 0.6658, 0.6672, 0.5163], ["Si", 0.8337, 0.0004, 0.5164], ["Si", 0.6667, 0.1654, 0.514], ["Si", 0.8341, 0.5011, 0.5143], ["Si", 0.9999, 0.8338, 0.5166], ["Si", 0.001, 0.3334, 0.5152], ["C", 0.1667, 0.5, 0.5024], ["C", 0.3333, 0.8333, 0.5024], ["C", 0.1667, 1.0, 0.5024], ["C", 0.3333, 0.3333, 0.5024], ["C", 0.5, 0.6667, 0.5024], ["C", 0.5, 0.1667, 0.5024], ["C", 0.6667, 0.5, 0.5024], ["C", 0.8333, 0.8333, 0.5024], ["C", 0.6667, 1.0, 0.5024], ["C", 0.8333, 0.3333, 0.5024], ["C", 0.0, 0.6667, 0.5024], ["C", 0.0, 0.1667, 0.5024], ["Si", 0.1667, 0.5, 0.4632], ["Si", 0.3333, 0.8333, 0.4632], ["Si", 0.1667, 1.0, 0.4632], ["Si", 0.3333, 0.3333, 0.4632], ["Si", 0.5, 0.6667, 0.4632], ["Si", 0.5, 0.1667, 0.4632], ["Si", 0.6667, 0.5, 0.4632], ["Si", 0.8333, 0.8333, 0.4632], ["Si", 0.6667, 1.0, 0.4632], ["Si", 0.8333, 0.3333, 0.4632], ["Si", 0.0, 0.6667, 0.4632], ["Si", 0.0, 0.1667, 0.4632], ["C", 0.1667, 0.6667, 0.4501], ["C", 0.3333, 0.0, 0.4501], ["C", 0.1667, 0.1667, 0.4501], ["C", 0.3333, 0.5, 0.4501], ["C", 0.5, 0.8333, 0.4501], ["C", 0.5, 0.3333, 0.4501], ["C", 0.6667, 0.6667, 0.4501], ["C", 0.8333, 0.0, 0.4501], ["C", 0.6667, 0.1667, 0.4501], ["C", 0.8333, 0.5, 0.4501], ["C", 0.0, 0.8333, 0.4501], ["C", 0.0, 0.3333, 0.4501], ["Si", 0.1667, 0.6667, 0.411], ["Si", 0.3333, 0.0, 0.411], ["Si", 0.1667, 0.1667, 0.411], ["Si", 0.3333, 0.5, 0.411], ["Si", 0.5, 0.8333, 0.411], ["Si", 0.5, 0.3333, 0.411], ["Si", 0.6667, 0.6667, 0.411], ["Si", 0.8333, 0.0, 0.411], ["Si", 0.6667, 0.1667, 0.411], ["Si", 0.8333, 0.5, 0.411], ["Si", 0.0, 0.8333, 0.411], ["Si", 0.0, 0.3333, 0.411], ["C", 1.0, 0.5, 0.3981], ["C", 0.1667, 0.8333, 0.3981], ["C", 0.0, 0.0, 0.3981], ["C", 0.1667, 0.3333, 0.3981], ["C", 0.3333, 0.6667, 0.3981], ["C", 0.3333, 0.1667, 0.3981], ["C", 0.5, 0.5, 0.3981], ["C", 0.6667, 0.8333, 0.3981], ["C", 0.5, 1.0, 0.3981], ["C", 0.6667, 0.3333, 0.3981], ["C", 0.8333, 0.6667, 0.3981], ["C", 0.8333, 0.1667, 0.3981], ["Si", 1.0, 0.5, 0.3589], ["Si", 0.1667, 0.8333, 0.3589], ["Si", 0.0, 0.0, 0.3589], ["Si", 0.1667, 0.3333, 0.3589], ["Si", 0.3333, 0.6667, 0.3589], ["Si", 0.3333, 0.1667, 0.3589], ["Si", 0.5, 0.5, 0.3589], ["Si", 0.6667, 0.8333, 0.3589], ["Si", 0.5, 1.0, 0.3589], ["Si", 0.6667, 0.3333, 0.3589], ["Si", 0.8333, 0.6667, 0.3589], ["Si", 0.8333, 0.1667, 0.3589], ["C", 0.1667, 0.6667, 0.3459], ["C", 0.3333, 0.0, 0.3459], ["C", 0.1667, 0.1667, 0.3459], ["C", 0.3333, 0.5, 0.3459], ["C", 0.5, 0.8333, 0.3459], ["C", 0.5, 0.3333, 0.3459], ["C", 0.6667, 0.6667, 0.3459], ["C", 0.8333, 0.0, 0.3459], ["C", 0.6667, 0.1667, 0.3459], ["C", 0.8333, 0.5, 0.3459], ["C", 0.0, 0.8333, 0.3459], ["C", 0.0, 0.3333, 0.3459], ["H", 0.1667, 0.6667, 0.3237], ["H", 0.3333, 0.0, 0.3237], ["H", 0.1667, 0.1667, 0.3237], ["H", 0.3333, 0.5, 0.3237], ["H", 0.5, 0.8333, 0.3237], ["H", 0.5, 0.3333, 0.3237], ["H", 0.6667, 0.6667, 0.3237], ["H", 0.8333, 0.0, 0.3237], ["H", 0.6667, 0.1667, 0.3237], ["H", 0.8333, 0.5, 0.3237], ["H", 0.0, 0.8333, 0.3237], ["H", 0.0, 0.3333, 0.3237], ["Si", 0.0016, 0.4975, 0.9987], ["Si", 0.1664, 0.8333, 0.9974], ["Si", 0.9984, 0.9997, 0.9994], ["Si", 0.1629, 0.3285, 0.0013], ["Si", 0.337, 0.6677, 0.9994], ["Si", 0.3283, 0.1685, 0.0], ["Si", 0.5016, 0.4998, 0.0107], ["Si", 0.6654, 0.8316, 0.9989], ["Si", 0.4984, 0.9997, 0.9987], ["Si", 0.6614, 0.3294, 0.0002], ["Si", 0.8319, 0.6599, 0.9981], ["Si", 0.8306, 0.1642, 0.9977], ["C", 0.168, 0.6665, 0.0116], ["C", 0.3316, 0.0008, 0.0117], ["C", 0.1634, 0.164, 0.014], ["C", 0.3328, 0.499, 0.0138], ["C", 0.5004, 0.8337, 0.0126], ["C", 0.4976, 0.3309, 0.0146], ["C", 0.6693, 0.667, 0.0131], ["C", 0.8312, 0.9985, 0.0122], ["C", 0.6651, 0.165, 0.0123], ["C", 0.8326, 0.4962, 0.0122], ["C", 0.9979, 0.8301, 0.0114], ["C", 0.9974, 0.3307, 0.0126], ["Si", 0.167, 0.6674, 0.0512], ["Si", 0.3322, 0.9995, 0.0513], ["Si", 0.1651, 0.165, 0.0523], ["Si", 0.3321, 0.4999, 0.0534], ["Si", 0.5002, 0.8344, 0.0516], ["Si", 0.4995, 0.3316, 0.0536], ["Si", 0.6688, 0.6683, 0.053], ["Si", 0.8326, 0.0004, 0.0513], ["Si", 0.6671, 0.1661, 0.0515], ["Si", 0.8341, 0.4993, 0.0515], ["Si", 0.0, 0.8324, 0.0511], ["Si", 0.9983, 0.3319, 0.0516], ["C", 0.1667, 0.5, 0.0651], ["C", 0.3333, 0.8333, 0.0651], ["C", 0.1667, 1.0, 0.0651], ["C", 0.3333, 0.3333, 0.0651], ["C", 0.5, 0.6667, 0.0651], ["C", 0.5, 0.1667, 0.0651], ["C", 0.6667, 0.5, 0.0651], ["C", 0.8333, 0.8333, 0.0651], ["C", 0.6667, 1.0, 0.0651], ["C", 0.8333, 0.3333, 0.0651], ["C", 0.0, 0.6667, 0.0651], ["C", 0.0, 0.1667, 0.0651], ["Si", 0.1667, 0.5, 0.1043], ["Si", 0.3333, 0.8333, 0.1043], ["Si", 0.1667, 1.0, 0.1043], ["Si", 0.3333, 0.3333, 0.1043], ["Si", 0.5, 0.6667, 0.1043], ["Si", 0.5, 0.1667, 0.1043], ["Si", 0.6667, 0.5, 0.1043], ["Si", 0.8333, 0.8333, 0.1043], ["Si", 0.6667, 1.0, 0.1043], ["Si", 0.8333, 0.3333, 0.1043], ["Si", 0.0, 0.6667, 0.1043], ["Si", 0.0, 0.1667, 0.1043], ["C", 0.1667, 0.6667, 0.1173], ["C", 0.3333, 0.0, 0.1173], ["C", 0.1667, 0.1667, 0.1173], ["C", 0.3333, 0.5, 0.1173], ["C", 0.5, 0.8333, 0.1173], ["C", 0.5, 0.3333, 0.1173], ["C", 0.6667, 0.6667, 0.1173], ["C", 0.8333, 0.0, 0.1173], ["C", 0.6667, 0.1667, 0.1173], ["C", 0.8333, 0.5, 0.1173], ["C", 0.0, 0.8333, 0.1173], ["C", 0.0, 0.3333, 0.1173], ["Si", 0.1667, 0.6667, 0.1564], ["Si", 0.3333, 0.0, 0.1564], ["Si", 0.1667, 0.1667, 0.1564], ["Si", 0.3333, 0.5, 0.1564], ["Si", 0.5, 0.8333, 0.1564], ["Si", 0.5, 0.3333, 0.1564], ["Si", 0.6667, 0.6667, 0.1564], ["Si", 0.8333, 0.0, 0.1564], ["Si", 0.6667, 0.1667, 0.1564], ["Si", 0.8333, 0.5, 0.1564], ["Si", 0.0, 0.8333, 0.1564], ["Si", 0.0, 0.3333, 0.1564], ["C", 1.0, 0.5, 0.1693], ["C", 0.1667, 0.8333, 0.1693], ["C", 0.0, 0.0, 0.1693], ["C", 0.1667, 0.3333, 0.1693], ["C", 0.3333, 0.6667, 0.1693], ["C", 0.3333, 0.1667, 0.1693], ["C", 0.5, 0.5, 0.1693], ["C", 0.6667, 0.8333, 0.1693], ["C", 0.5, 1.0, 0.1693], ["C", 0.6667, 0.3333, 0.1693], ["C", 0.8333, 0.6667, 0.1693], ["C", 0.8333, 0.1667, 0.1693], ["Si", 1.0, 0.5, 0.2085], ["Si", 0.1667, 0.8333, 0.2085], ["Si", 0.0, 0.0, 0.2085], ["Si", 0.1667, 0.3333, 0.2085], ["Si", 0.3333, 0.6667, 0.2085], ["Si", 0.3333, 0.1667, 0.2085], ["Si", 0.5, 0.5, 0.2085], ["Si", 0.6667, 0.8333, 0.2085], ["Si", 0.5, 1.0, 0.2085], ["Si", 0.6667, 0.3333, 0.2085], ["Si", 0.8333, 0.6667, 0.2085], ["Si", 0.8333, 0.1667, 0.2085], ["C", 0.1667, 0.6667, 0.2216], ["C", 0.3333, 0.0, 0.2216], ["C", 0.1667, 0.1667, 0.2216], ["C", 0.3333, 0.5, 0.2216], ["C", 0.5, 0.8333, 0.2216], ["C", 0.5, 0.3333, 0.2216], ["C", 0.6667, 0.6667, 0.2216], ["C", 0.8333, 0.0, 0.2216], ["C", 0.6667, 0.1667, 0.2216], ["C", 0.8333, 0.5, 0.2216], ["C", 0.0, 0.8333, 0.2216], ["C", 0.0, 0.3333, 0.2216], ["H", 0.1667, 0.6667, 0.2438], ["H", 0.3333, 0.0, 0.2438], ["H", 0.1667, 0.1667, 0.2438], ["H", 0.3333, 0.5, 0.2438], ["H", 0.5, 0.8333, 0.2438], ["H", 0.5, 0.3333, 0.2438], ["H", 0.6667, 0.6667, 0.2438], ["H", 0.8333, 0.0, 0.2438], ["H", 0.6667, 0.1667, 0.2438], ["H", 0.8333, 0.5, 0.2438], ["H", 0.0, 0.8333, 0.2438], ["H", 0.0, 0.3333, 0.2438], ["O", 0.9739, 0.7644, 0.7191], ["La", 0.8248, 0.0504, 0.6349], ["O", 0.4224, 0.7864, 0.803], ["O", 0.4043, 0.8691, 0.9061], ["O", 0.8878, 0.3359, 0.8411], ["O", 0.5273, 0.6844, 0.8741], ["O", 0.2648, 0.574, 0.7216], ["La", 0.2045, 0.6706, 0.9315], ["O", 0.6325, 0.3244, 0.9671], ["Sr", 0.1684, 0.9979, 0.6994], ["O", 0.6485, 0.9721, 0.6741], ["O", 0.8273, 0.199, 0.6005], ["O", 0.6292, 0.7335, 0.7475], ["O", 0.8274, 0.1617, 0.9637], ["La", 0.0009, 0.1971, 0.8284], ["La", 0.2524, 0.2433, 0.6308], ["O", 0.4099, 0.0003, 0.7084], ["La", 0.8078, 0.4278, 0.9356], ["O", 0.5807, 0.6616, 0.6847], ["O", 0.1531, 0.34, 0.6018], ["La", 0.0815, 0.3388, 0.6993], ["O", 0.1719, 0.8219, 0.8313], ["O", 0.8195, 0.6444, 0.9645], ["La", 0.6643, 0.8879, 0.7837], ["Sr", 0.1586, 0.2055, 0.7638], ["O", 0.1843, 0.8381, 0.6029], ["La", 0.4047, 0.4571, 0.9486], ["Sr", 0.027, 0.193, 0.9334], ["O", 0.9258, 0.4367, 0.7192], ["O", 0.8363, 0.9418, 0.9075], ["O", 0.9905, 0.9721, 0.8422], ["La", 0.6771, 0.1903, 0.8631], ["O", 0.1788, 0.339, 0.9682], ["O", 0.9418, 0.5994, 0.7847], ["Sr", 0.9904, 0.8555, 0.7986], ["O", 0.1003, 0.3927, 0.7934], ["O", 0.225, 0.0152, 0.7728], ["La", 0.2105, 0.032, 0.8609], ["O", 0.2427, 0.2449, 0.7167], ["O", 0.9922, 0.5053, 0.5992], ["O", 0.9168, 0.2719, 0.6628], ["O", 0.0048, 0.496, 0.9647], ["O", 0.3352, 0.6578, 0.6023], ["La", 0.1348, 0.5347, 0.6353], ["O", 0.6703, 0.8338, 0.604], ["O", 0.4216, 0.3973, 0.769], ["O", 0.9165, 0.0648, 0.7883], ["O", 0.4579, 0.3569, 0.9124], ["Sr", 0.4521, 0.1848, 0.7434], ["Sr", 0.3633, 0.5291, 0.803], ["La", 0.8267, 0.5623, 0.6959], ["La", 0.7631, 0.8302, 0.8613], ["O", 0.0054, 0.0099, 0.966], ["O", 0.1848, 0.0182, 0.908], ["La", 0.3855, 0.9834, 0.8001], ["Sr", 0.6909, 0.5581, 0.7714], ["Sr", 0.7595, 0.3957, 0.6216], ["La", 0.9977, 0.8194, 0.6321], ["O", 0.6907, 0.9912, 0.8486], ["La", 0.5038, 0.6551, 0.6361], ["Sr", 0.0972, 0.6526, 0.7442], ["Sr", 0.8608, 0.2716, 0.7633], ["O", 0.8174, 0.6447, 0.6022], ["O", 0.6262, 0.4159, 0.7244], ["O", 0.2393, 0.4575, 0.916], ["O", 0.6614, 0.8148, 0.9656], ["O", 0.4454, 0.0728, 0.8464], ["O", 0.2733, 0.4364, 0.6586], ["La", 0.4295, 0.7977, 0.6986], ["O", 0.6005, 0.1027, 0.7734], ["O", 0.1679, 0.8337, 0.9633], ["O", 0.9262, 0.9409, 0.6642], ["O", 0.4968, 0.9983, 0.9649], ["O", 0.529, 0.0123, 0.5999], ["O", 0.3361, 0.7511, 0.6567], ["La", 0.351, 0.4449, 0.8769], ["O", 0.7119, 0.7304, 0.8099], ["O", 0.3369, 0.2001, 0.9669], ["O", 0.2496, 0.5644, 0.8484], ["La", 0.4491, 0.4949, 0.7201], ["O", 0.487, 0.4816, 0.6034], ["Sr", 0.7944, 0.8874, 0.7064], ["La", 0.0549, 0.5604, 0.8226], ["La", 0.4064, 0.9979, 0.6372], ["O", 0.9807, 0.6362, 0.913], ["O", 0.22, 0.0273, 0.6524], ["La", 0.6426, 0.9558, 0.9321], ["O", 0.3482, 0.654, 0.966], ["O", 0.0061, 0.016, 0.6037], ["O", 0.6756, 0.1947, 0.9105], ["O", 0.5998, 0.2348, 0.6567], ["O", 0.9425, 0.5894, 0.6546], ["O", 0.8977, 0.147, 0.7248], ["La", 0.9692, 0.8385, 0.9328], ["La", 0.4114, 0.1126, 0.9313], ["O", 0.3657, 0.1673, 0.601], ["La", 0.7012, 0.1916, 0.6918], ["La", 0.4081, 0.8056, 0.8585], ["O", 0.2374, 0.259, 0.8442]]}, "definitions": "The barrier for holes is the channel's valence edge less the insulator's, and that for electrons is the insulator's conduction edge less the channel's. By our own rule, the glass's valence edge passes over one filled level for every 20 anions, which in oxides usually puts it 0.2 to 0.7 eV under the highest, and with nitrogen can put it further. Its conduction edge passes over up to as many empty levels that are spread over fewer than ten atoms.", "run_times": ["r²SCAN and HSE06 on the channel's crystal (8 atoms): 8 s on 16 vCPUs (Intel Xeon).", "melt, quench and vibrations of the glass with PET-MAD, 6 runs (94 atoms): 1,243 to 1,308 s each on 4 vCPUs (AMD EPYC).", "r²SCAN relaxation of the glass in the DFT code, 6 runs (94 atoms): 327 to 1,416 s each on 16 vCPUs (Intel Xeon).", "levels of the glass in the DFT code, once with HSE06 and twice with dielectric-dependent PBE0, 6 runs (94 atoms): 475 to 871 s each on 16 vCPUs (Intel Xeon).", "melt and quench of the insulator on the channel with PET-MAD, 10 runs (267 atoms): 1,314 to 2,033 s each on 16 vCPUs (AMD EPYC).", "r²SCAN relaxation of the stack in the DFT code, 10 runs (363 atoms): 246 to 812 s each on 16 vCPUs (Intel Xeon)."]}